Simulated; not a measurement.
{"formula": "Na3FePd2O6", "space_group": "P-1", "property": "band gap", "method": {"name": "HSE06, without phonons or spin–orbit coupling", "program": "dft", "known_error": "In our tests on 44 magnetic insulators of 3d metals, HSE06 missed the measured gap, mostly an edge of absorption, by 0.7 eV on average, and was usually too wide."}, "notes": ["Whether the gap is direct is judged in the zone of the magnetic cell, which is twice as large as the crystal's primitive cell and folds its bands.", "The remaining notes are on the crystal's structure and ground state.", "r²SCAN+U can choose the wrong magnetic order, or give one to a crystal that really has none."], "caution": "Some of these results are doubtful; see the notes after them.", "structure": {"cell": {"a": 5.332, "b": 5.334, "c": 5.535, "alpha": 72.2, "beta": 80.48, "gamma": 63.19}, "sites": [["Na", "1a", 0, 0, 0], ["Na", "2i", 0.3412, 0.3274, 0.004], ["Fe", "1g", 0, 0.5, 0.5], ["Pd", "2i", 0.3314, 0.8324, 0.5013], ["O", "2i", 0.0214, 0.7375, 0.7147], ["O", "2i", 0.309, 0.5894, 0.2897], ["O", "2i", 0.3321, 0.1027, 0.7021]], "relaxed_in": "r²SCAN+U (U = 2.5 eV on Fe)", "starting_structure": "a calculated one from the Alexandria database"}, "values": {"band_gap_eV": 2.13, "gap_type": "indirect", "least_direct_gap_eV": 2.26, "sizes_of_the_largest_moments_within_atomic_spheres_μB": {"Fe": 4.03, "Pd": 0.56, "O": 0.27}}, "ground_state": {"method": "r²SCAN+U", "program": "dft", "energy_above_hull_meV_per_atom": 79, "band_gap_eV": 0.82, "magnetic_order": "antiferromagnetic"}, "notes_on_the_results": {"notes": ["HSE06 can hold up moments and open a false gap in a compound of a 4d or 5d metal that is really a metal, as many ruthenates and molybdates are.", "The remaining notes are on the crystal's structure and ground state.", "The crystal's relaxation began in space group C2/m with 12 atoms in the primitive cell, and didn't keep that symmetry.", "A non-collinear magnetic order, of which none was calculated, is likely to be lower."]}, "run_times": {"this_property": ["HSE06 single point with band energies (24 atoms, 32 k-points, bands at 6 k-points, spin-polarised): 53 s on 16 vCPUs (Intel Xeon)."]}}